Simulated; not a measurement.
{"formula": "IrCu7Zn3", "space_group": "Cm", "property": "electric field gradients and quadrupole couplings", "method": {"name": "r²SCAN", "program": "dft", "known_error": "These runs use's own PAW data, which differ from the ground state's."}, "notes": ["The gradients are for atoms at rest. Vzz is the tensor's principal value of largest size. A coupling is the size of eQVzz/h, for the isotope's tabulated quadrupole moment Q (Stone, IAEA, INDC(NDS)-0833, 2021). A site's number counts its element's sites in the structure's order.", "Spin–orbit coupling is left out, which can move the gradients at and beside Ir. In our tests it moved some heavy elements' by next to nothing, and Bi's in Bi₂Se₃ by over half."], "caution": "Some of these results are doubtful; see the notes after them.", "structure": {"cell": {"a": 5.105, "b": 7.316, "c": 7.623, "beta": 99.28}, "sites": [["Ir", "2a", 0, 0, 0], ["Cu", "2a", 0.0451, 0, 0.3421], ["Cu", "2a", 0.4034, 0, 0.6552], ["Cu", "2a", 0.9285, 0, 0.6599], ["Cu", "4b", 0.205, 0.2525, 0.8226], ["Cu", "4b", 0.2898, 0.2449, 0.1773], ["Zn", "2a", 0.5015, 0, 0.005], ["Zn", "4b", 0.1325, 0.2984, 0.4711]], "relaxed_in": "r²SCAN", "starting_structure": "a calculated one from the Alexandria database"}, "values": {"sites": {"Ir": {"Vzz_1e21_V_per_m2": -4.46, "asymmetry": 0.74, "Vzz_axis": "towards a neighbouring Cu", "isotope": "191Ir", "quadrupole_coupling_size_MHz": 87.9, "highest_NQR_line_MHz": 47.8}, "Cu1": {"Vzz_1e21_V_per_m2": -3.48, "asymmetry": 0.58, "isotope": "63Cu", "quadrupole_coupling_size_MHz": 18.5, "highest_NQR_line_MHz": 9.74}, "Cu2": {"Vzz_1e21_V_per_m2": -2.63, "asymmetry": 0.02, "isotope": "63Cu", "quadrupole_coupling_size_MHz": 14.0, "highest_NQR_line_MHz": 6.99}, "Cu3": {"Vzz_1e21_V_per_m2": 2.96, "asymmetry": 1.0, "isotope": "63Cu", "quadrupole_coupling_size_MHz": 15.7, "highest_NQR_line_MHz": 9.08}, "Cu4": {"Vzz_1e21_V_per_m2": -4.1, "asymmetry": 0.17, "isotope": "63Cu", "quadrupole_coupling_size_MHz": 21.8, "highest_NQR_line_MHz": 10.9}, "Cu5": {"Vzz_1e21_V_per_m2": -4.71, "asymmetry": 0.62, "isotope": "63Cu", "quadrupole_coupling_size_MHz": 25.0, "highest_NQR_line_MHz": 13.3}, "Zn1": {"Vzz_1e21_V_per_m2": -8.29, "asymmetry": 0.19, "isotope": "67Zn", "quadrupole_coupling_size_MHz": 24.5, "highest_NQR_line_MHz": 7.28}, "Zn2": {"Vzz_1e21_V_per_m2": -5.6, "asymmetry": 0.7, "isotope": "67Zn", "quadrupole_coupling_size_MHz": 16.5, "highest_NQR_line_MHz": 4.6}}}, "ground_state": {"method": "r²SCAN", "program": "dft", "energy_above_hull_meV_per_atom": 108, "magnetic_order": "none"}, "notes_on_the_results": {"notes": ["At Ir, a coarser mesh of k-points changes the gradient by 8%.", "By Löwdin's projections in the DFT code, Ir's d orbitals hold 8.46 electrons, and dxy + dx²−y² − (dxz + dyz)/2 − dz² is +0.06, with z along the axis of Vzz. These counts move charge from anions to cations, so they compare only between sites with like neighbours, and to about 0.03 electron. A positive imbalance makes Vzz more positive, but uneven p orbitals, which aren't counted, often outweigh it.", "The gradient at Ir is less sure than the known error says.", "At Cu1, Cu2, Cu3, Cu4, Cu5, Zn1 and Zn2, a coarser mesh of k-points may change the gradient by up to a quarter, or by 0.04 × 10²¹ V/m² where it is small.", "Where the asymmetry is near 1, Vzz's sign and axis say little."]}, "run_times": {"this_property": ["r²SCAN single point with electric field gradients (11 atoms, 1,400 k-points): 36 s on 16 vCPUs (Intel Xeon).", "r²SCAN single point with electric field gradients on a coarser k-mesh as a check (11 atoms, 640 k-points): 2.3 min on 4 vCPUs (Intel Xeon).", "r²SCAN single point (11 atoms, 640 k-points): 63 s on 16 vCPUs (Intel Xeon).", "Together these used 36 vCPU-minutes."]}}